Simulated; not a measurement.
{"formula": "Bi2ZnB2O7", "space_group": "Pba2", "property": "relaxed structure and ground state", "method": {"name": "LDA", "program": "dft", "in_general": "The crystal is relaxed with density functional theory in a plane-wave PAW code, using LDA, the local density approximation, with spin. DFT starts from a learned potential's guess (PET-MAD or PET-OMat) where that lies near the starting structure, and from the starting structure too where the guess goes far. A few collinear magnetic orders are tried wherever a moment survives, and the relaxation keeps the starting symmetry unless such an order lowers it. All this is at 0 K, for perfectly ordered crystals, without zero-point energy, spin–orbit coupling, a Hubbard U or long-range dispersion forces.", "caveats": ["Spin–orbit coupling, which is left out, may narrow this gap. In our tests on 266 insulators with bismuth, pooled over methods from PBE and r²SCAN to hybrids and G₀W₀, it took 0.45 eV off the gap in the median, and up to 1.7.", "Its PAW files were made for PBE, and in tests two programs' LDA formation energies typically differed by 0.01 eV per atom, and by 0.02 in oxides."]}, "structure": {"cell": {"a": 10.668, "b": 10.816, "c": 4.846}, "sites": [["Bi", "4c", 0.0121, 0.1841, 0], ["Bi", "4c", 0.1776, 0.5274, -0.0044], ["Zn", "4c", 0.2409, 0.2564, 0.5097], ["B", "4c", 0.0138, 0.6284, 0.4521], ["B", "4c", 0.1169, 0.9789, 0.5028], ["O", "2a", 0, 0, 0.6281], ["O", "2b", 0, 0.5, 0.36], ["O", "4c", 0.0197, 0.6405, 0.75], ["O", "4c", 0.0888, 0.298, 0.3274], ["O", "4c", 0.1291, 0.6748, 0.3088], ["O", "4c", 0.1352, 0.0191, 0.2428], ["O", "4c", 0.1984, 0.912, 0.6544], ["O", "4c", 0.1985, 0.1689, 0.8359]], "relaxed_in": "LDA", "starting_structure": "a measured one from the Crystallography Open Database", "before_relaxation": {"space_group": "Pba2", "cell": {"a": 10.823, "b": 11.016, "c": 4.884}, "sites": [["Bi", "4c", 0.0155, 0.1881, 0], ["Bi", "4c", 0.1813, 0.5331, 0.002], ["Zn", "4c", 0.2403, 0.2593, 0.5101], ["B", "4c", 0.0143, 0.626, 0.4534], ["B", "4c", 0.1162, 0.9792, 0.4934], ["O", "2a", 0, 0, 0.6204], ["O", "2b", 0, 0.5, 0.3654], ["O", "4c", 0.0214, 0.6423, 0.7556], ["O", "4c", 0.0863, 0.3003, 0.3263], ["O", "4c", 0.1303, 0.672, 0.3135], ["O", "4c", 0.1362, 0.0229, 0.2442], ["O", "4c", 0.1957, 0.912, 0.6478], ["O", "4c", 0.1997, 0.1749, 0.8457]]}}, "values": {"volume_Å3_per_atom": 11.65, "density_g_per_cm3": 7.33, "formation_energy_eV_per_atom": -2.081, "band_gap_eV": 2.39, "least_direct_gap_eV": 2.58, "magnetic_order": "none"}, "measured": ["Measured at an unlisted temperature: a = 10.823 Å, b = 11.016 Å and c = 4.884 Å (Li et al., Crystal Growth & Design, 2009; COD 4509555). The relaxed volume is 4.0% smaller. In the measured cell, the relaxed fractional coordinates put every atom within 0.08 Å of its measured place."], "notes_on_the_results": {"notes": ["Relaxed Bi₂ZnB₂O₇: space group Pba2, 48 atoms in the primitive cell, 11.65 Å³ per atom, 7.33 g/cm³", "Neighbours: Bi1 has 8 O at 2.15 to 2.99 Å [2 more O at 3.58 to 3.64 Å]. Bi2 has 8 O (6 at 2.16 to 2.61 and 2 at 3.02 to 3.10 Å) [3 more O at 3.63 to 3.73 Å]. Zn has 4 O (2 at 1.90, 1 at 1.91 and 1 at 1.94 Å) [ZnO₄ tetrahedron, angles 102 to 119°]. B1 has 4 O at 1.45 to 1.50 Å. B2 has 3 O (2 at 1.35 and 1 at 1.41 Å). O1 and O2 have 2 B at 1.41 to 1.47 Å (129 to 145° apart) and 2 Bi at 2.61 to 2.69 Å. O3 and O6 have 1 B at 1.35 to 1.45 Å and 3 Bi (2 at 2.28 to 2.51 and 1 at 2.95 to 3.02 Å). O4 has 1 B at 1.48 Å, 1 Zn at 1.90 Å (B–O–Zn 125°) and 1 Bi at 2.17 Å. O5 has 1 B at 1.50 Å, 1 Zn at 1.91 Å (B–O–Zn 121°) and 2 Bi at 2.26 and 2.62 Å. O7 has 1 B at 1.35 Å, 1 Zn at 1.94 Å (B–O–Zn 119°) and 2 Bi at 2.46 and 2.99 Å. O8 has 1 Zn at 1.90 Å and 2 Bi at 2.15 and 2.16 Å. The shortest Bi–B distance is 3.00 Å, Bi–Zn 3.50 Å and Bi–Bi 3.72 Å.", "Formation energy: −2.081 eV per atom, from rhombohedral Bi (space group R-3m), hcp Zn (space group P6_3/mmc), α-rhombohedral B (space group R-3m) and O₂ molecules.", "Magnetism: no moments survive from a start with parallel spins.", "Band gap (LDA): 2.39 eV, indirect, from a point near k = (0.17, 0, 0) to the zone-boundary point k = (0, 0, 0.5). The least direct gap is 2.58 eV, at the zone-boundary point k = (0, 0, 0.5). Spin–orbit coupling, which is left out, may narrow this gap. In our tests on 266 insulators with bismuth, pooled over methods from PBE and r²SCAN to hybrids and G₀W₀, it took 0.45 eV off the gap in the median, and up to 1.7. Here k is in the reciprocal axes of the conventional cell."]}, "run_times": {"this_calculation": ["The learned potential PET-MAD, first guess at the structure, which DFT may not use (48 atoms): 22 s on 4 vCPUs (AMD EPYC).", "LDA single point (48 atoms, 24 k-points, spin-polarised): 1.7 min on 4 vCPUs (AMD EPYC).", "LDA single point (48 atoms, 72 k-points): 35 s on 16 vCPUs (Intel Xeon).", "LDA relaxation (48 atoms, 24 k-points, 9 steps): 2.3 min on 16 vCPUs (Intel Xeon).", "LDA single point with band energies, 2 runs (48 atoms, 24 k-points): 59 s (bands at 16 k-points) and 81 s (bands at 54 k-points) on 16 vCPUs.", "LDA single point with band energies (48 atoms, 24 k-points, bands at 7 k-points): 56 s on 4 vCPUs (AMD EPYC).", "Together these used 96 vCPU-minutes."]}}